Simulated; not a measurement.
{"formula": "YNiIrGe2", "space_group": "I-4m2", "property": "plasma frequency and Fermi velocity", "method": {"name": "r²SCAN", "program": "The DFT code and BoltzTraP2 26.3.1", "known_error": "In our tests on 28 metals, its plasma frequencies missed the measured ones by 13% in the median and were mostly too high, most of all in the magnets Fe and FeSn, at 1.7 and 2.6 times the measured."}, "notes": ["BoltzTraP2 interpolated the bands from 765 irreducible k-points. The sums over the Fermi surface are at 300 K, without spin–orbit coupling. The plasma frequency is Drude's, unscreened. All electrons are taken to have one mean free path λ, which isn't calculated. Correlations that make electrons heavier are left out.", "These are the figures of the magnetic order that is given, and can change much with that order.", "The remaining notes are on the crystal's structure and ground state.", "r²SCAN can give a metal moments that are too large, or that the real one lacks, and can choose the wrong order."], "caution": "The crystal's structure or ground state is in some doubt; see the notes after the results.", "structure": {"cell": {"a": 4.055, "c": 10.256}, "sites": [["Y", "2a", 0, 0, 0], ["Ni", "2c", 0, 0.5, 0.25], ["Ir", "2d", 0, 0.5, 0.75], ["Ge", "4e", 0, 0, 0.3781]], "relaxed_in": "r²SCAN", "starting_structure": "a calculated one from the Alexandria database"}, "values": {"plasma_frequency_eV": 3.76, "rms_fermi_velocity_1e5_m_per_s": 5.61, "resistivity_times_mean_free_path_1e-16_ohm_m2": 20.8, "lowest_plasma_frequency_eV": 3.2, "highest_plasma_frequency_eV": 4.67, "resistivity_times_mean_free_path_along_best_axis_1e-16_ohm_m2": 14.4, "resistivity_times_mean_free_path_along_worst_axis_1e-16_ohm_m2": 26.7}, "ground_state": {"method": "r²SCAN", "program": "dft", "energy_above_hull_meV_per_atom": 79, "magnetic_order": "antiferromagnetic"}, "notes_on_the_results": {"notes": ["The plasma frequency is 3.20 eV in the ab plane and 4.67 along c, with a root mean square of 3.76. On their own k-mesh, these sums have 0.29 states per eV and atom at the Fermi level.", "The resistivity times λ is 26.7 × 10⁻¹⁶ Ω m² in the ab plane and 14.4 along c, with a harmonic mean of 20.8.", "The remaining notes are on the crystal's structure and ground state.", "The crystal lies 79 meV per atom above another structure of this formula, one built by analogy with a form of CeNiIrGe₂, in space group P4/nmm."]}, "run_times": {"this_property": ["r²SCAN single point with band energies, 8 runs (10 atoms, 576 k-points, spin-polarised): from 27 s (bands at 56 k-points) to 1.7 min (bands at 320 k-points) on 16 vCPUs, summing to 8.3 min.", "BoltzTraP2, band interpolation and Boltzmann transport, 4 runs (10 atoms): from 5 s (10 bands, 56 irreducible k-points) to 9 s (12 bands, 765 irreducible k-points) on 4 vCPUs (AMD EPYC), summing to 25 s.", "Together these used 2.2 vCPU-hours."]}}